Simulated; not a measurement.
{"step": "Rh(MeCp)(chd)* → Rh(cyclo[C(CH2)CHCHCHCH])(chd)* + H*", "covered_by": "H*, 16 in the cell, or 10.2 a nm²", "abbreviations": {"MeCp": "methylcyclopentadienyl, C6H7", "chd": "1,3-cyclohexadiene, C6H8"}, "face": "Rh(111)", "about": "Part of a network of reactions for the thermal atomic layer deposition of Rh on itself. The slab was cut from the crystal at rev-vdW-DF2's lattice (a = 3.811 Å), and is 6.6 Å thick, with its lowest 50% of atoms held. In rev-vdW-DF2's tests of this slab with Cl, CO and an adatom, a finer k-mesh than the energies' moved an energy of adsorption by up to 0.01 eV (0.6%), a wider cell (where the site was the same) by 0.04 eV (2.1%), and more held layers by 0.06 eV (3.0%), where the percentages are of those energies' mean size. The clean slab has no moment in rev-vdW-DF2, but r²SCAN+rVV10 has a magnetic state that is 3 meV an atom lower, which isn't used.", "method": "Plane-wave PAW DFT in our DFT code. rev-vdW-DF2 made the structures and vibrations, from starts that learned potentials proposed, and r²SCAN+rVV10, optB88-vdW and RPBE are single points on those structures. optB88-vdW is close kin to rev-vdW-DF2, so their agreement shows little. RPBE has no dispersion, so it binds large fragments too weakly, to the slab and to each other. A star marks what is adsorbed. Energies are electronic, with no zero-point energy unless they say so. PET-MAD ran with D3 dispersion. The slab is Rh100, with its lowest 50 atoms held, in a cell of 1.57 nm² by 27.5 Å, with a dipole correction. Its k-mesh is 2×2 shifted for structures and 3×3 for energies, which are extrapolated from a Gaussian smearing of 0.2 eV. Each energy had a search for lower electronic states. rev-vdW-DF2's also tested for a magnet, and the other methods have spin only where it found one. In a bond or a structure the slab's atoms are marked (s) and the layer's (l), and z is from the slab's highest atom under the layer alone. Atoms count as bonded within 1.22 times the sum of their covalent radii plus 0.1 Å, and hollows of different stacking aren't told apart. Wavenumbers are with the slab held still, so by the reduced mass the stretch of a bond to one of its atoms is too low, by up to about half where that atom is much the lighter. The layer is held still too, so the stretch of a heavy atom's bond to one of its light atoms can be several times too low. The layer's copies are spectators, and whatever the equation names is added to them. Every structure has that same count, which stay whole on the slab but are arranged anew, and its energy is taken against the layer alone, as its own search arranged it, which needn't be the lowest way. What is added can squeeze the spectators into the rest of a small cell, which can cost more than on a wide face at this coverage. Only a metal atom that is added, bare or in a complex, may bond to spectators, and not if one of its ligands is their like. Any other bond to one counts as another species, and so as another step. Whether such a layer would form, or last at a process's temperature, isn't tested here. Each reactant and product is at its lowest found, in a cell of its own with the whole layer. But Rh(MeCp)(chd)* was sought by landing the free molecule, so a lower form may lie behind a barrier. A path may pass through such a form, and the values still count from the given one.", "the_layer_alone_in_rev-vdW-DF2": {"copies_by_their_bonds": {"H to 3 Rh": 16}}, "search": "The learned potential PET-MAD began 18 scans and 40 guesses with the bonds half made, tried tops in 64 further arrangements of the spectators, and refined the lowest. DFT tried 3 of its lowest paths, and a lower one may exist. Moves between sites, of the spectators too, are taken to be faster than the step.", "known_errors": ["Against 15 barriers of small molecules on Ru, Rh, Ir and NiAl, derived from measurements (three are those of functionals that match molecular beams, one of them RPBE), the mean absolute error was 0.41 eV (46% of the mean size) in rev-vdW-DF2, 0.50 (55%) in r²SCAN+rVV10, 0.35 (39%) in optB88-vdW and 0.16 (18%) in RPBE. On average rev-vdW-DF2 put the 7 from the gas 0.56 eV (77%) too low, the 5 splittings on the surface 0.29 eV (31%) too low and the 3 recombinations 0.28 eV (22%) too high. In rev-vdW-DF2, 29 differences between them of over 0.2 eV (0.87 on average) were 58% off, and 86% had the right sign. So rev-vdW-DF2 missed our pass mark (0.2 eV and 25%, with differences under 50% off and 85% right in sign). RPBE met it. Trends between faces are barely tested. No measured case had a halogen, a precursor or a large ligand, or was on Mo or a silicide.", "In all 26 whole reactions that were checked against tabulated enthalpies (of metal halides, carbonyls and RuO₄), all four methods put the way from the gaseous precursor to the film too far uphill, by a mean 1.6 to 1.9 eV a molecule (47% to 57% of the mean size). Their spread doesn't show this error, and how it's shared among the steps is unknown.", "That check is of clean faces. Among spectators only two values were checked, water's binding among O on Ru and CO's barrier to burning among O on Rh (with 0.44 of a layer, against the measured 0.5), and the mean absolute error was 0.18 eV (20% of the mean size) in rev-vdW-DF2, 0.33 (37%) in r²SCAN+rVV10, 0.18 (21%) in optB88-vdW and 0.27 (30%) in RPBE. These are too few for a pass.", "A lower arrangement may exist. A fragment that is no step's reactant has seldom had such a start.", "Of 161 random states and tops on covered faces, a search twice as long from another seed found one lower by over 0.1 eV for 29 (18%), by 1.12 eV at most, and only a higher one for 25. It found one for 1 of the 2 that had none.", "In 14 random cases with no spin in the narrower cells, VASP's r²SCAN+rVV10 gave the saddles' heights over their two ends within 0.008 eV of this program's on average (1.0% of their mean size), and 0.04 eV at worst."], "outcome": "The top is a saddle that was converged on DFT's forces, with a negative curvature along its mode. DFT relaxations from its two sides gave the structures before and after it. Those could stop at 0.05 eV/Å, so either may be a shelf and no true minimum.", "top_above_the_reactants_eV": {"covered": {"rev-vdW-DF2": 0.43, "r²SCAN+rVV10": 0.35, "optB88-vdW": 0.55, "RPBE": 0.76, "range": "0.41 eV, 78% of their mean size (0.20 eV without RPBE)"}, "clean": {"rev-vdW-DF2": 0.35, "r²SCAN+rVV10": 0.31, "optB88-vdW": 0.45, "RPBE": 0.53}}, "top_above_the_free_molecule_eV": {"covered": {"rev-vdW-DF2": -0.79, "r²SCAN+rVV10": -1.26, "optB88-vdW": -0.73, "RPBE": 1.29, "range": "2.55 eV, 251% of their mean size (0.53 eV without RPBE)", "signs": "differ, but only by RPBE's"}, "clean": {"rev-vdW-DF2": -1.0, "r²SCAN+rVV10": -1.42, "optB88-vdW": -0.92, "RPBE": 1.04}}, "rise_of_the_top_from_the_clean_face_eV": {"rev-vdW-DF2": 0.21, "r²SCAN+rVV10": 0.17, "optB88-vdW": 0.19, "RPBE": 0.25, "range": "0.08 eV, 39% of their mean size (0.04 eV without RPBE)", "signs": "agree"}, "rates": {"about": "By transition-state theory, at kT/h over the highest in free energy of the top and the two sides, with no tunnelling, diffusion or count of equivalent paths. Where two fragments meet, a constant is per site, and is to be multiplied by both coverages. The adsorbate's atoms vibrate harmonically on a rigid slab, with imaginary modes and those under 50 cm⁻¹ raised to that, which understates the entropy of what is loosely bound. They leave out the layer's own vibrations and the entropy of its arrangements. The products apart have no energy here, so no rise to them is counted.", "°C": [200, 300, 400], "forward": {"rev-vdW-DF2_zero_point_change_to_the_top_eV": -0.15, "rev-vdW-DF2_prefactor_over_the_top_at_300_°C_per_s": "2.7e+12", "log10_rate_constant_per_s": {"rev-vdW-DF2": [9.5, 10.0, 10.4], "r²SCAN+rVV10": [10.3, 10.7, 11.0], "optB88-vdW": [8.1, 8.9, 9.5], "RPBE": [5.9, 7.1, 8.0], "range": [4.4, 3.6, 3.0], "range_without_RPBE": [2.2, 1.8, 1.5]}}, "from_the_gas": {"about": "Of an ideal gas that is trapped at every collision, and then either leaves or takes this step, on 15 sites a nm². It assumes a free way to where the path begins, which may be a ready hole in the layer, so the real chance may be orders of magnitude lower.", "collisions_per_site_and_s_at_10_Pa": [5000.0, 4500.0, 4200.0], "log10_chance_per_collision_if_the_way_in_is_free": {"rev-vdW-DF2": [0.0, 0.0, 0.0], "r²SCAN+rVV10": [0.0, 0.0, 0.0], "optB88-vdW": [0.0, 0.0, 0.0], "RPBE": [-17.3, -15.0, -13.4], "range": [17.3, 15.0, 13.4], "range_without_RPBE": [0.0, 0.0, 0.0]}}}, "in_rev-vdW-DF2": {"apart": {"Rh(MeCp)(chd)*": "C to 1 Rh (×2)", "H*": "H to 3 Rh"}, "along_the_path": {"before": {"eV_against_the_top_on_the_structures_mesh": -0.4, "parting_C2–H4_Å": 1.12, "bonded": "C to 1 Rh (×2)"}, "top": {"eV_against_the_top_on_the_structures_mesh": 0.0, "parting_C2–H4_Å": 1.44, "bonded": "C to 1 Rh (×4); H to 1 Rh"}, "after": {"eV_against_the_top_on_the_structures_mesh": -0.68, "parting_C2–H4_Å": 2.46, "bonded": "C to 1 Rh (×4); H to 3 Rh"}}, "at_the_top": {"bonds_to_the_slab_Å": {"C2–Rh(s)": [2.28], "H4–Rh(s)": [1.67], "C7–Rh(s)": [2.24], "C9–Rh(s)": [2.39], "C13–Rh(s)": [2.33]}, "own_bonds_Å": {"Rh1–C6": 2.26, "C2–C6": 1.47, "Rh1–C7": 2.39, "C6–C7": 1.47, "Rh1–C9": 2.36, "C7–C9": 1.47, "Rh1–C11": 2.21, "C9–C11": 1.45, "Rh1–C13": 2.28, "C6–C13": 1.46, "C11–C13": 1.46, "Rh1–C15": 2.12, "Rh1–C17": 2.11, "C15–C17": 1.44, "Rh1–C19": 2.15, "C17–C19": 1.43, "C19–C21": 1.51, "C21–C24": 1.54, "Rh1–C27": 2.16, "C15–C27": 1.43, "C24–C27": 1.51}, "bader_charge_e": 0.2, "bader_charges_e": {"Rh1": 0.45, "C2": -0.09, "C6": -0.09, "C7": -0.14, "C9": -0.13, "C11": -0.13, "C13": -0.16, "C15": -0.09, "C17": -0.09, "C19": -0.07, "C21": 0.06, "C24": 0.06, "C27": -0.07}, "work_function_eV": {"the_layer_alone": 5.46, "with_it": 3.86}, "wavenumbers_cm-1": "863i 29 37 49 54 71 84 95 113 128 168 227 262 278 299 328 334 357 366 437 455 465 513 549 565 589 626 704 750 760 777 787 805 812 823 835 840 867 871 890 920 956 972 978 995 1002 1012 1025 1052 1100 1107 1131 1164 1167 1197 1222 1251 1267 1299 1303 1312 1323 1376 1392 1406 1411 1416 1447 1449 1763 2899 2913 2946 2959 2979 3038 3040 3046 3074 3080 3092 3101 3119 3137", "to_the_nearest_spectators_Å": ["H12–H(l) 2.46", "H10–H(l) 2.56", "H4–H(l) 2.57"], "structure_Å": "Rh1 0.00 0.00 4.20; C2 -0.08 -2.66 2.30; H3 0.69 -3.06 2.98; H4 0.61 -3.49 1.36; H5 -1.06 -3.08 2.55; C6 -0.05 -1.19 2.28; C7 -1.20 -0.29 2.15; H8 -2.22 -0.58 2.43; C9 -0.70 1.09 2.22; H10 -1.33 1.95 2.47; C11 0.73 1.03 2.39; H12 1.40 1.88 2.53; C13 1.16 -0.36 2.27; H14 2.17 -0.72 2.47; C15 -0.90 -0.43 6.06; H16 -1.98 -0.59 6.12; C17 -0.34 0.89 6.08; H18 -0.98 1.77 6.16; C19 1.06 0.95 5.81; H20 1.48 1.94 5.60; C21 2.02 -0.06 6.38; H22 2.96 -0.02 5.81; H23 2.28 0.23 7.41; C24 1.42 -1.48 6.35; H25 2.06 -2.15 5.74; H26 1.40 -1.92 7.36; C27 0.03 -1.48 5.77; H28 -0.40 -2.46 5.53; Rh(s) -0.14 -2.83 0.03; Rh(s) -1.50 -0.51 -0.06; Rh(s) -0.15 1.81 0.01; Rh(s) 1.23 -0.52 -0.05; H(l) 2.53 3.37 0.94; H(l) -2.81 3.37 0.94; H(l) -0.13 -5.92 0.95"}}, "notes": ["In RPBE the reactant lies above the free molecule at this structure, so barriers and rates from that state mean little there."], "doubts": ["The barrier to getting through the layer from the gas has no estimate here, and may be what limits this step."], "run_times": ["a search for a fragment's layers with the learned potential PET-MAD (137 atoms): 1,607 s on 16 vCPUs (AMD EPYC).", "anneals by molecular dynamics, and relaxations with a learned potential, and not DFT (116 atoms): 69 s on one shared H100.", "relaxations with a learned potential, and not DFT (116 atoms): 1 s on one shared H100.", "rev-vdW-DF2 relaxation of a slab in our DFT code, 4 runs (116 atoms): 57 to 90 s each on 16 vCPUs (AMD EPYC).", "rev-vdW-DF2 single point on a slab in our DFT code, with a search for lower electronic states, 4 runs (116 to 144 atoms): 74 to 1,846 s each on 16 vCPUs (AMD EPYC, Intel Xeon).", "a search for a fragment's poses with the learned potential PET-MAD (128 atoms): 1,132 s on 16 vCPUs (AMD EPYC).", "a search for a step's saddles with the learned potential PET-MAD, 2 runs (128 to 144 atoms): 939 to 2,916 s each on 16 vCPUs (AMD EPYC, Intel Xeon).", "a search for a fragment's poses among spectators with the learned potential PET-MAD (144 atoms): 492 s on 16 vCPUs (AMD EPYC).", "rev-vdW-DF2 search for a saddle and its ends in our DFT code, with the learned potential PET-MAD choosing the steps (144 atoms): 4,037 s on 16 vCPUs (Intel Xeon).", "r²SCAN+rVV10 single point on a slab in our DFT code, with a search for lower electronic states, 2 runs (116 to 144 atoms): 533 to 728 s each on 16 vCPUs (AMD EPYC, Intel Xeon).", "optB88-vdW single point on a slab in our DFT code, with a search for lower electronic states, 2 runs (116 to 144 atoms): 119 to 181 s each on 16 vCPUs (AMD EPYC, Intel Xeon).", "RPBE single point on a slab in our DFT code, with a search for lower electronic states, 2 runs (116 to 144 atoms): 108 to 121 s each on 16 vCPUs (AMD EPYC).", "rev-vdW-DF2 force constants of an adsorbate by finite differences in our DFT code, 5 runs (144 atoms): 1,444 to 2,742 s each on 16 vCPUs (AMD EPYC, Intel Xeon)."]}